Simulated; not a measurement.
{"formula": "C17H9Cl2NO3Zn", "space_group": "P-1", "property": "electric field gradients and quadrupole couplings", "method": {"name": "r²SCAN+rVV10", "program": "dft", "known_error": "In our tests on 74 crystals, 83 quadrupole couplings of various elements lay typically 10% from the measured ones, and within 25% four times in five, though small ones can be far off."}, "notes": ["The gradients are for atoms at rest. Vzz is the tensor's principal value of largest size. A coupling is the size of eQVzz/h, for the isotope's tabulated quadrupole moment Q (Stone, IAEA, INDC(NDS)-0833, 2021). A site's number counts its element's sites in the structure's order.", "Our tests had no ²H, and no ¹⁴N in a molecule. Where water or a CH₃, NH₃ or NH₄ group turns, a measured coupling is an average, and can be far smaller."], "caution": "Some of these results are doubtful; see the notes after them.", "structure": {"cell": {"a": 8.064, "b": 9.239, "c": 9.807, "alpha": 99.24, "beta": 97.46, "gamma": 91.99}, "sites": [["N", "2i", 0.0567, 0.3407, 0.2059], ["H", "2i", 0.018, 0.1445, 0.6165], ["H", "2i", 0.1141, 0.5981, 0.9463], ["H", "2i", 0.1231, 0.3418, 0.8242], ["H", "2i", 0.2391, 0.9268, 0.8526], ["H", "2i", 0.4106, 0.9812, 0.7673], ["H", "2i", 0.3744, 0.8654, 0.2736], ["H", "2i", 0.3655, 0.6183, 0.1299], ["H", "2i", 0.4359, 0.0846, 0.4972], ["H", "2i", 0.4725, 0.5758, 0.7901], ["Zn", "2i", 0.1324, 0.1434, 0.0971], ["C", "2i", 0.0392, 0.5603, 0.846], ["C", "2i", 0.0433, 0.4177, 0.777], ["C", "2i", 0.0555, 0.7736, 0.4266], ["C", "2i", 0.0546, 0.628, 0.3528], ["C", "2i", 0.1563, 0.8034, 0.5513], ["C", "2i", 0.155, 0.5214, 0.4098], ["C", "2i", 0.1502, 0.3806, 0.3304], ["C", "2i", 0.2554, 0.6975, 0.6075], ["C", "2i", 0.2595, 0.5547, 0.5413], ["C", "2i", 0.2524, 0.2666, 0.3793], ["C", "2i", 0.2983, 0.9094, 0.758], ["C", "2i", 0.359, 0.4432, 0.5953], ["C", "2i", 0.3528, 0.3011, 0.5148], ["C", "2i", 0.4501, 0.7812, 0.3105], ["C", "2i", 0.4439, 0.6413, 0.2302], ["C", "2i", 0.4474, 0.1911, 0.5633], ["C", "2i", 0.4628, 0.4693, 0.7244], ["O", "2i", 0.1816, 0.932, 0.6403], ["O", "2i", 0.2515, 0.1444, 0.3032], ["O", "2i", 0.3414, 0.7593, 0.7298], ["Cl", "2i", 0.1073, 0.8836, 0.081], ["Cl", "2i", 0.3454, 0.2209, 0.9979]], "relaxed_in": "r²SCAN+rVV10", "starting_structure": "a measured one from the Crystallography Open Database"}, "values": {"sites": {"N": {"Vzz_1e21_V_per_m2": -6.55, "asymmetry": 0.12, "isotope": "14N", "quadrupole_coupling_size_MHz": 3.24, "highest_NQR_line_MHz": 2.52}, "H1": {"Vzz_1e21_V_per_m2": 2.82, "asymmetry": 0.08, "isotope": "2H", "quadrupole_coupling_size_MHz": 0.195, "highest_NQR_line_MHz": 0.15}, "H2": {"Vzz_1e21_V_per_m2": 2.81, "asymmetry": 0.07, "isotope": "2H", "quadrupole_coupling_size_MHz": 0.194, "highest_NQR_line_MHz": 0.149}, "H3": {"Vzz_1e21_V_per_m2": 2.69, "asymmetry": 0.07, "isotope": "2H", "quadrupole_coupling_size_MHz": 0.186, "highest_NQR_line_MHz": 0.142}, "H4": {"Vzz_1e21_V_per_m2": 2.57, "asymmetry": 0.06, "isotope": "2H", "quadrupole_coupling_size_MHz": 0.178, "highest_NQR_line_MHz": 0.136}, "H5": {"Vzz_1e21_V_per_m2": 2.64, "asymmetry": 0.06, "isotope": "2H", "quadrupole_coupling_size_MHz": 0.182, "highest_NQR_line_MHz": 0.139}, "H6": {"Vzz_1e21_V_per_m2": 2.79, "asymmetry": 0.05, "isotope": "2H", "quadrupole_coupling_size_MHz": 0.193, "highest_NQR_line_MHz": 0.147}, "H7": {"Vzz_1e21_V_per_m2": 2.89, "asymmetry": 0.04, "isotope": "2H", "quadrupole_coupling_size_MHz": 0.2, "highest_NQR_line_MHz": 0.152}, "H8": {"Vzz_1e21_V_per_m2": 2.91, "asymmetry": 0.05, "isotope": "2H", "quadrupole_coupling_size_MHz": 0.201, "highest_NQR_line_MHz": 0.153}, "H9": {"Vzz_1e21_V_per_m2": 2.77, "asymmetry": 0.07, "isotope": "2H", "quadrupole_coupling_size_MHz": 0.191, "highest_NQR_line_MHz": 0.146}, "Zn": {"Vzz_1e21_V_per_m2": -1.32, "asymmetry": 0.91, "isotope": "67Zn", "quadrupole_coupling_size_MHz": 3.89, "highest_NQR_line_MHz": 1.04}, "C1": {"Vzz_1e21_V_per_m2": 2.76, "asymmetry": 0.96}, "C2": {"Vzz_1e21_V_per_m2": 3.41, "asymmetry": 0.18}, "C3": {"Vzz_1e21_V_per_m2": 1.75, "asymmetry": 0.4}, "C4": {"Vzz_1e21_V_per_m2": 3.08, "asymmetry": 0.21}, "C5": {"Vzz_1e21_V_per_m2": -3.56, "asymmetry": 0.25}, "C6": {"Vzz_1e21_V_per_m2": 2.34, "asymmetry": 0.12}, "C7": {"Vzz_1e21_V_per_m2": 1.94, "asymmetry": 0.97}, "C8": {"Vzz_1e21_V_per_m2": -3.51, "asymmetry": 0.1}, "C9": {"Vzz_1e21_V_per_m2": 1.19, "asymmetry": 0.21}, "C10": {"Vzz_1e21_V_per_m2": 4.35, "asymmetry": 0.44}, "C11": {"Vzz_1e21_V_per_m2": -5.33, "asymmetry": 0.99}, "C12": {"Vzz_1e21_V_per_m2": 2.74, "asymmetry": 0.44}, "C13": {"Vzz_1e21_V_per_m2": 2.0, "asymmetry": 0.42}, "C14": {"Vzz_1e21_V_per_m2": 3.27, "asymmetry": 0.04}, "C15": {"Vzz_1e21_V_per_m2": 3.79, "asymmetry": 0.06}, "C16": {"Vzz_1e21_V_per_m2": 3.32, "asymmetry": 0.18}, "C17": {"Vzz_1e21_V_per_m2": 3.14, "asymmetry": 0.32}, "O1": {"Vzz_1e21_V_per_m2": 16.4, "asymmetry": 0.78, "isotope": "17O", "quadrupole_coupling_size_MHz": 10.1, "highest_NQR_line_MHz": 2.78}, "O2": {"Vzz_1e21_V_per_m2": -13.3, "asymmetry": 0.26, "isotope": "17O", "quadrupole_coupling_size_MHz": 8.21, "highest_NQR_line_MHz": 2.43}, "O3": {"Vzz_1e21_V_per_m2": 16.0, "asymmetry": 0.61, "isotope": "17O", "quadrupole_coupling_size_MHz": 9.89, "highest_NQR_line_MHz": 2.79}, "Cl1": {"Vzz_1e21_V_per_m2": -7.15, "asymmetry": 0.57, "Vzz_axis": "at 89° to its shortest bond (to Zn)", "isotope": "35Cl", "quadrupole_coupling_size_MHz": 14.1, "highest_NQR_line_MHz": 7.44}, "Cl2": {"Vzz_1e21_V_per_m2": 11.3, "asymmetry": 0.05, "Vzz_axis": "towards a neighbouring Zn", "isotope": "35Cl", "quadrupole_coupling_size_MHz": 22.3, "highest_NQR_line_MHz": 11.2}}}, "ground_state": {"method": "r²SCAN+rVV10", "program": "dft", "energy_above_hull_meV_per_atom": 237, "magnetic_order": "none"}, "notes_on_the_results": {"notes": ["By Löwdin's projections, Cl1's p orbital along the axis of Vzz holds 1.96 electrons, and the two across it 1.86 each on average; Cl2's p orbital along the axis of Vzz holds 1.80 electrons, and the two across it 1.96 each on average. These counts move charge from anions to cations, so they compare only between sites with like neighbours, and to about 0.03 electron. In our tests an imbalance of under 0.2 electron followed the gradient poorly.", "Where the asymmetry is near 1, Vzz's sign and axis say little.", "The remaining notes are on the crystal's structure and ground state.", "Its volume ends 5% smaller than in the measured structure from which it began. The calculation leaves out thermal and zero-point expansion.", "In our tests on crystals of molecules, so narrow a gap in r²SCAN+rVV10 was typically 25 to 40% narrower than HSE06's, which may itself be too narrow."]}, "run_times": {"this_property": ["r²SCAN+rVV10 single point with electric field gradients (66 atoms, 60 k-points): 49 s on 16 vCPUs (Intel Xeon).", "r²SCAN+rVV10 single point (66 atoms, 60 k-points): 54 s on 16 vCPUs (Intel Xeon).", "Together these used 27 vCPU-minutes."]}}